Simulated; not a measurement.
{"series": "Ions by the loss of CO from IrMe(CO)ₙ, in the gas", "what_changes": "the number of CO ligands, n", "about": "These values are gathered from the members' own records, and the series may have further members that aren't given here. A pair of members is compared in the methods that have both. The methods disagree on it if two put it in opposite orders, each by more than any stated margin, and it's otherwise too close to tell if one is within that margin. Signs are counted likewise. A percentage is null where the mean size is within the margin. Agreement between methods doesn't show that they're right.", "quantities": [{"quantity": "the threshold at 0 K of dissociative ionisation, in eV", "methods_and_checks": ["A threshold is the least energy that an electron has to bring for the parts at rest, with no barrier or resonance calculated, and a negative one means that the step gives out energy. Single points in PySCF, in a triple-zeta basis with diffuse functions (quadruple zeta for CCSD(T)), on ωB97X-D3(BJ) structures, with a shared spin–orbit shift and, unless the value is vertical, zero-point energy. A member may never have been made. Each ion has the lowest form that any start reached. Other isomers weren't searched for, and may lie lower. The check that follows covers only the members that are marked as within it. On 16 measured thresholds of dissociative ionisation (of halomethanes, three hydrides and three carbonyls), ωB97M-V is off by a mean of 0.25 eV (2.1%), which passes the limit of 3% that was set beforehand, as do its trends."], "members": [{"member": "e⁻ + IrMe(CO) → IrMe⁺ + CO + 2 e⁻", "note": "ωB97M-V is 0.39 eV from CCSD(T) for this value, so the main value is unsure. CCSD(T) is unsure, since its triples move it by 0.65 eV for this value. Its own record has more doubts.", "ωB97M-V": 10.18, "PBE0-D3(BJ)": 10.64, "r²SCAN-D4": 10.91, "B2GP-PLYP-D3(BJ)": 10.84, "CCSD(T)": 10.56}, {"member": "e⁻ + IrMe(CO)2 → IrMe(CO)⁺ + CO + 2 e⁻", "ωB97M-V": 9.75, "PBE0-D3(BJ)": 10.12, "r²SCAN-D4": 10.32, "B2GP-PLYP-D3(BJ)": 10.2, "CCSD(T)": 9.98}, {"member": "e⁻ + IrMe(CO)3 → IrMe(CO)2⁺ + CO + 2 e⁻", "ωB97M-V": 9.7, "PBE0-D3(BJ)": 10.1, "r²SCAN-D4": 10.28, "B2GP-PLYP-D3(BJ)": 10.19, "CCSD(T)": 9.92}, {"member": "e⁻ + IrMe(CO)4 → IrMe(CO)3⁺ + CO + 2 e⁻", "note": "ωB97M-V lies 0.44 eV outside the other functionals' range for this value, so the main value is unsure. In smaller compounds of transition metals where it did so, CCSD(T) usually lay towards the others.", "ωB97M-V": 9.07, "PBE0-D3(BJ)": 9.51, "r²SCAN-D4": 9.76, "B2GP-PLYP-D3(BJ)": 9.64}], "agreement": {"margin": 0.05, "all methods": {"on_each_member's_sign": {"agree": 4, "disagree": 0}, "on_each_pair's_order": {"agree": 5, "disagree": 0, "too_close_to_tell": 1}}, "PBE0-D3(BJ) against ωB97M-V": {"on_each_member's_sign": {"agree": 4, "disagree": 0}, "on_each_pair's_order": {"agree": 5, "disagree": 0, "too_close_to_tell": 1}, "mean_difference": 0.417, "mean_absolute_difference_as_percent_of_the_mean_size": 4.3, "mean_absolute_difference_in_changes_between_members_as_percent_of_their_mean_size": 9.2}, "r²SCAN-D4 against ωB97M-V": {"on_each_member's_sign": {"agree": 4, "disagree": 0}, "on_each_pair's_order": {"agree": 5, "disagree": 0, "too_close_to_tell": 1}, "mean_difference": 0.643, "mean_absolute_difference_as_percent_of_the_mean_size": 6.6, "mean_absolute_difference_in_changes_between_members_as_percent_of_their_mean_size": 17.5}, "B2GP-PLYP-D3(BJ) against ωB97M-V": {"on_each_member's_sign": {"agree": 4, "disagree": 0}, "on_each_pair's_order": {"agree": 5, "disagree": 0, "too_close_to_tell": 1}, "mean_difference": 0.542, "mean_absolute_difference_as_percent_of_the_mean_size": 5.6, "mean_absolute_difference_in_changes_between_members_as_percent_of_their_mean_size": 21.0}, "CCSD(T) against ωB97M-V": {"on_each_member's_sign": {"agree": 3, "disagree": 0}, "on_each_pair's_order": {"agree": 2, "disagree": 0, "too_close_to_tell": 1}, "mean_difference": 0.277, "mean_absolute_difference_as_percent_of_the_mean_size": 2.8, "mean_absolute_difference_in_changes_between_members_as_percent_of_their_mean_size": 33.3}}}, {"quantity": "the threshold at 0 K of dissociative attachment, with the electron on what remains, in eV", "methods_and_checks": ["A threshold is the least energy that an electron has to bring for the parts at rest, with no barrier or resonance calculated, and a negative one means that the step gives out energy. Single points in PySCF, in a triple-zeta basis with diffuse functions (quadruple zeta for CCSD(T)), on ωB97X-D3(BJ) structures, with a shared spin–orbit shift and, unless the value is vertical, zero-point energy. A member may never have been made. Each ion has the lowest form that any start reached. Other isomers weren't searched for, and may lie lower. Thresholds of attachment aren't checked against measurements."], "members": [{"member": "e⁻ + IrMe(CO) → IrMe⁻ + CO", "note": "In the reference determinant of B2GP-PLYP-D3(BJ), IrMe⁻ is a mixture of spins (⟨S²⟩ is 0.98, against 0.75 for a pure doublet), which makes B2GP-PLYP-D3(BJ) less sure.", "ωB97M-V": 0.91, "PBE0-D3(BJ)": 1.36, "r²SCAN-D4": 1.52, "B2GP-PLYP-D3(BJ)": 1.46, "CCSD(T)": 1.02}, {"member": "e⁻ + IrMe(CO)2 → IrMe(CO)⁻ + CO", "ωB97M-V": -0.27, "PBE0-D3(BJ)": 0.1, "r²SCAN-D4": 0.21, "B2GP-PLYP-D3(BJ)": -0.08, "CCSD(T)": -0.28}, {"member": "e⁻ + IrMe(CO)3 → IrMe(CO)2⁻ + CO", "ωB97M-V": 0.25, "PBE0-D3(BJ)": 0.31, "r²SCAN-D4": 0.23, "B2GP-PLYP-D3(BJ)": 0.18, "CCSD(T)": 0.1}, {"member": "e⁻ + IrMe(CO)4 → IrMe(CO)3⁻ + CO", "ωB97M-V": -0.35, "PBE0-D3(BJ)": -0.32, "r²SCAN-D4": -0.34, "B2GP-PLYP-D3(BJ)": -0.25}], "agreement": {"margin": 0.05, "all methods": {"on_each_member's_sign": {"agree": 3, "disagree": 1}, "on_each_pair's_order": {"agree": 5, "disagree": 0, "too_close_to_tell": 1}}, "PBE0-D3(BJ) against ωB97M-V": {"on_each_member's_sign": {"agree": 3, "disagree": 1}, "on_each_pair's_order": {"agree": 6, "disagree": 0}, "mean_difference": 0.228, "mean_absolute_difference_as_percent_of_the_mean_size": 51.1, "mean_absolute_difference_in_changes_between_members_as_percent_of_their_mean_size": 36.5}, "r²SCAN-D4 against ωB97M-V": {"on_each_member's_sign": {"agree": 3, "disagree": 1}, "on_each_pair's_order": {"agree": 5, "disagree": 0, "too_close_to_tell": 1}, "mean_difference": 0.27, "mean_absolute_difference_as_percent_of_the_mean_size": 62.9, "mean_absolute_difference_in_changes_between_members_as_percent_of_their_mean_size": 54.9}, "B2GP-PLYP-D3(BJ) against ωB97M-V": {"on_each_member's_sign": {"agree": 4, "disagree": 0}, "on_each_pair's_order": {"agree": 6, "disagree": 0}, "mean_difference": 0.192, "mean_absolute_difference_as_percent_of_the_mean_size": 51.1, "mean_absolute_difference_in_changes_between_members_as_percent_of_their_mean_size": 45.3}, "CCSD(T) against ωB97M-V": {"on_each_member's_sign": {"agree": 3, "disagree": 0}, "on_each_pair's_order": {"agree": 3, "disagree": 0}, "mean_difference": -0.0167, "mean_absolute_difference_as_percent_of_the_mean_size": 18.9, "mean_absolute_difference_in_changes_between_members_as_percent_of_their_mean_size": 22.0}}}]}